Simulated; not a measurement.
{"formula": "Ca3Ga2P4", "space_group": "C2/c", "property": "point defect", "of": {"defect": "Ga on Ca's site", "site": ["Ca", "4e", 0, 0.1004, 0.25]}, "method": {"name": "r²SCAN supercell at one k-point, searched from several starting structures in PBEsol, corrected for its size, and set against HSE06's band edges", "program": "VASP 6.6.1, with our DFT code for the band edges and the permittivity, and pydefect 0.10.1 for the correction", "known_error": "This sort of defect wasn't checked systematically, but donors' levels deeper than 0.1 eV were 0.4 eV from measured ones on average, and anion vacancies' 0.6 eV; formation energies were 0.5 eV off for Schottky and Frenkel pairs, nearly all in halides, and a like calculation of neutral oxygen vacancies was 0.8 eV off."}, "notes": ["The remaining notes are on the crystal's structure and ground state.", "The gap in r²SCAN is typically 20 to 30% too narrow, by our tests."], "caution": "Some of these results are doubtful; see the notes after them.", "structure": {"cell": {"a": 12.619, "b": 9.851, "c": 6.454, "beta": 91.02}, "sites": [["Ca", "4e", 0, 0.1004, 0.25], ["Ca", "8f", 0.1215, 0.3728, 0.9759], ["Ga", "8f", 0.2026, 0.1213, 0.5918], ["P", "8f", 0.1141, 0.3279, 0.4785], ["P", "8f", 0.1539, 0.088, 0.9382]], "relaxed_in": "r²SCAN", "starting_structure": "a calculated one from the Materials Project"}, "values": {"host_band_gap_eV": 1.69, "stable_charges": [1, 0, -1], "further_charges_may_be_stable": true, "transition_levels": [{"charges": "+1/0", "above_valence_band_eV": 0.52, "below_conduction_band_eV": 1.17}, {"charges": "0/-1", "above_valence_band_eV": 0.63, "below_conduction_band_eV": 1.06}], "formation_energy_with_fermi_level_at_valence_band_top_eV": {"+1": 1.36, "0": 1.87, "-1": 2.5}, "formation_energy_with_fermi_level_in_mid_gap_eV": 1.66, "growth_for_these_energies": {"favours_the_defect": "most", "chemical_potentials_from_elements_at_0_K_eV": {"Ga": -0.33, "Ca": -1.97}, "in_equilibrium_with": ["solid GaP from the Materials Project", "solid CaGa₂P₂ from the Materials Project"]}, "opposite_growth": {"chemical_potentials_from_elements_at_0_K_eV": {"Ga": -0.44, "Ca": -2.0}, "in_equilibrium_with": ["solid Ca₃GaP₃ (structure by analogy)", "solid Ca₅Ga₂P₆ (structure by analogy)"], "adds_to_formation_energy_eV": 0.07}, "unpaired_electrons": {"+1": 0, "0": 1, "-1": 0}, "capture_of_a_carrier": {"charge_before": 0, "captures": "electron", "zero_phonon_line_eV": 1.06, "relaxation_energy_eV": 0.33, "mean_phonon_energy_meV": 25, "huang_rhys_factor": 13.1, "classical_barrier_to_nonradiative_capture_eV": 0.4, "emission_peak_if_radiative_eV": 0.73, "emission_width_at_300_K_eV": 0.32}}, "ground_state": {"method": "r²SCAN", "program": "our DFT code", "energy_above_hull_meV_per_atom": 0, "magnetic_order": "none"}, "notes_on_the_results": {"notes": ["Charges from +1 to −1 were calculated, in a supercell of 54 atoms whose images lie 9.9 Å apart. There, at one mean-value k-point, away from Γ, VASP relaxed ten defect structures with PBEsol, and then, with r²SCAN, the best at each charge that the defect held. A relaxation stops, often at its first step in the second functional, once it is predicted to gain under 4 meV more in the first or 8 meV in the second, and that gain is counted. One that runs out of steps may have up to 50 meV left. The size correction (after Kumagai and Oba) uses a static permittivity of 15 to 24 by axis. Of two sites it is on the one that is lowest at a charge of +1, by 0.11 eV in PBEsol. Its other charges were started only there, and on another site its levels may differ.", "Aligned by the mean electrostatic potential, HSE06's valence-band top lies 0.22 eV below r²SCAN's, and its conduction-band bottom 0.15 eV above r²SCAN's, whose gap is 1.31 eV with the supercell's settings. Unless it is said below, a deep level stays put while those edges move, so its depth changes by that edge's shift.", "At a charge of +1, it has 4 P at 2.40 to 2.68 Å and 2 Ga at 3.40 to 3.43 Å, where Ca had 6 P at 2.82 to 3.03 Å and 2 Ga at 3.35 Å (of which 2 P are now 3.54 to 3.60 Å away), and lies 0.6 Å off the site. At a charge of 0, with one unpaired electron and 39% of the atoms' spin on one Ga, it has 4 P at 2.57 to 2.77 Å and 2 Ga at 3.36 Å, where Ca had 6 P at 2.82 to 3.03 Å and 2 Ga at 3.35 Å (of which 2 P are now 3.32 to 3.36 Å away), and lies 0.3 Å off the site. At a charge of −1, it has 6 P at 2.74 to 3.30 Å, 1 Ca at 3.26 Å and 2 Ga at 3.35 Å, where Ca had 6 P at 2.82 to 3.03 Å and 2 Ga at 3.35 Å.", "At a charge of 0 the defect can capture an electron from the conduction-band bottom, which frees 1.06 eV. The atoms then move, by 2.9 amu^½ Å in mass-weighted distance, and give 0.33 eV to phonons, so the emission peaks at 0.73 eV. Of that relaxation, 0.10 eV is the correction for the cell's size, mostly for the ions' polarisation beyond it. The motion and its forces are only those within the cell. By the forces that set off that motion, the phonons' mean energy is 25 meV, and so the Huang–Rhys factor is 13. That makes the band 0.21 eV wide at half its height in the cold, and 0.32 eV at 300 K. The two states' parabolas cross 0.40 eV up, which is the classical barrier to capture without light. Any error in HSE06's gap passes into these energies. Stiff modes rule the phonons' mean energy, so the Huang–Rhys factor is a lower bound. In our tests in GaN, this method's emission peaks were 0.15 to 0.9 eV too low.", "A separate search, for the crystal's doping limits, found this defect lower, with a formation energy at the valence-band top of 1.98 eV at a charge of −1, though perhaps on another site. So a stable charge or a level may be missing or wrong here.", "The charge 0 is stable by only 0.06 eV, which is within this method's error, so it may not be stable at all. Places off the site weren't searched at a charge of +1, and so small an ion may lie lower at one. Only the nearest neighbours are listed, so longer bonds may be left out."]}, "run_times": {"this_property": ["Our DFT code, r²SCAN single point (18 atoms, 24 k-points): 9 s on 4 vCPUs (AMD EPYC).", "Our DFT code, HSE06 single point with band energies (18 atoms, 50 k-points, bands at 3 k-points): 3.1 min on 32 vCPUs (AMD EPYC).", "Our DFT code, r²SCAN single point with band energies (18 atoms, 50 k-points, bands at 4 k-points): 15 s on 4 vCPUs (AMD EPYC).", "Our DFT code, r²SCAN DFPT Γ-point phonons, permittivity and Born charges with their ground state (18 atoms, 72 k-points, further k-points of its own for the field's response): 3.2 min on 16 vCPUs (AMD EPYC).", "pydefect, finite-size charge corrections, 11 runs: 2 to 3 s each on 4 vCPUs (Intel Xeon), summing to 23 s.", "Its runs, timed or not, include those on the perfect crystal, and any on an element, but not those behind its hull of competing phases."]}}